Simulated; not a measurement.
{"material": "amorphous Si₉₅Al₅ oxynitride with 24% N", "nominal_atomic_percent": {"Al": 1.81, "N": 15.32, "O": 48.5, "Si": 34.38}, "how_its_cells_were_made": "The learned potential PET-MAD-S 1.6 cooled 6 melts of about 103 atoms (starting temperature 3900 to 4500 K) at 87 to 99 K/ps, with its pressure corrected to DFT's, to 45% of their starting temperature, and then to 300 K in a few ps. VASP, in r²SCAN+rVV10 without spin, then relaxed each glass's atoms and volume at 0 K. Springs kept the hot anions from pairing. So fast a quench leaves more disorder than a real glass has, and the composition may really crystallise or unmix.", "cell": "Number 3 of 6. One cell's values scatter about the glass's.", "atoms_in_the_cell": {"Al": 2, "N": 16, "O": 49, "Si": 35}, "structure": {"method": "A learned potential's quench, last relaxed in r²SCAN+rVV10 by our DFT code.", "cubic_cell_side_angstrom": 11.051, "positions_angstrom": {"Al": [[9.82, 4.66, 6.23], [6.07, 9.39, 6.99]], "N": [[0.32, 5.15, 1.22], [7.94, 1.13, 2.15], [7.04, 3.46, 3.34], [10.81, 5.61, 9.64], [10.41, 3.86, 7.96], [6.26, 9.14, 8.77], [1.79, 8.12, 7.54], [6.28, 7.69, 6.19], [4.21, 4.01, 10.87], [1.22, 10.99, 10.53], [8.64, 3.9, 1.11], [1.65, 7.17, 10.59], [8.64, 8.49, 2.31], [7.92, 1.53, 4.97], [1.81, 10.86, 7.8], [4.12, 9.53, 6.87]], "O": [[1.9, 7.82, 2.25], [6.68, 2.96, 10.5], [2.44, 8.22, 4.86], [0.44, 9.8, 5.69], [8.4, 7.34, 4.67], [4.18, 1.89, 9.79], [10.21, 7.51, 0.45], [3.78, 7.7, 9.29], [4.43, 4.4, 2.63], [3.72, 10.51, 9.66], [5.64, 2.84, 5.65], [5.79, 6.47, 8.65], [7.25, 10.18, 4.03], [3.82, 6.49, 1.0], [6.14, 8.0, 3.41], [1.48, 3.3, 3.53], [3.13, 4.01, 5.51], [10.96, 7.63, 3.85], [9.18, 2.58, 10.03], [1.8, 3.36, 9.43], [0.3, 1.39, 1.98], [8.53, 9.32, 10.74], [2.0, 5.85, 3.99], [6.1, 8.17, 10.94], [10.65, 10.01, 1.28], [6.18, 5.32, 1.37], [6.79, 0.05, 10.64], [9.31, 6.05, 7.25], [0.35, 4.56, 5.5], [9.59, 0.12, 6.42], [0.28, 1.36, 4.71], [3.37, 9.0, 0.48], [9.9, 3.17, 3.04], [10.83, 1.31, 8.63], [5.56, 5.01, 6.59], [10.79, 9.72, 8.45], [2.03, 5.61, 8.37], [9.3, 5.8, 2.9], [6.3, 10.06, 1.75], [6.25, 5.71, 4.21], [5.38, 1.56, 1.14], [8.29, 4.03, 5.69], [2.38, 11.0, 1.5], [3.97, 3.49, 7.88], [3.86, 6.81, 6.68], [9.68, 10.79, 3.83], [8.37, 1.96, 7.66], [8.18, 4.94, 9.55], [6.93, 10.86, 6.79]], "Si": [[9.48, 5.32, 8.66], [0.21, 6.34, 0.06], [8.12, 0.81, 6.53], [2.78, 10.41, 11.04], [8.12, 3.67, 10.57], [6.77, 7.17, 4.68], [2.68, 7.6, 0.84], [10.57, 11.03, 5.16], [5.42, 7.82, 9.48], [9.67, 2.38, 8.52], [3.34, 10.32, 8.11], [6.97, 9.49, 10.27], [1.54, 7.38, 3.76], [9.52, 8.88, 0.89], [7.09, 9.12, 2.8], [9.41, 7.34, 3.4], [0.82, 9.48, 7.25], [5.18, 2.55, 10.91], [7.17, 3.07, 5.02], [9.97, 4.71, 1.89], [3.45, 3.33, 9.41], [6.03, 4.76, 2.93], [6.63, 0.49, 1.16], [0.29, 2.26, 3.34], [0.76, 0.09, 1.14], [8.18, 0.4, 3.74], [0.58, 0.01, 8.99], [0.84, 4.55, 8.83], [2.27, 7.14, 8.96], [4.51, 3.81, 6.37], [3.1, 8.18, 6.35], [1.76, 4.43, 4.7], [4.54, 5.08, 1.11], [8.26, 2.82, 2.36], [5.43, 6.52, 7.06]]}}, "density": {"method": "The volume that VASP's r²SCAN+rVV10 gave after the learned potential's quench.", "known_error": "It was 4% from the measured density (root mean square) in 45 oxide glasses and dense films.", "g_per_cm3": 2.52}, "thermal_conductivity": {"method": "Calculated by the harmonic theory of Allen and Feldman, in r²SCAN+rVV10 without spin, by our plane-wave PAW DFT code. That relaxed the cell's atoms again at its volume, to 0.003 eV/Å, and found its force constants by perturbation theory, at 500 eV and Γ. They were interpolated to 4×4×4 wavevectors, with the long-ranged forces of the Born charges. A mode's diffusivity sums its couplings to the others by the heat flux, and we gave that sum's delta function a Gaussian's standard deviation of 1.6 meV, which is four spacings of the lower half of the modes. The modes have Bose–Einstein statistics, and the structure is frozen at every temperature. Anharmonicity, the long free paths of sound waves, any electrons' heat and a film's interfaces are left out.", "known_error": "It usually reads low, and it failed its check on films. For about 55 bulk oxide glasses at room temperature, it gave a median 0.8 of the measured value, and 0.65 to 1.1 for eight in ten. About a quarter of those were measured as diffusivities, which we multiplied by our own heat capacities. For 19 oxide and nitride films the median was 0.8 too, but that range was 0.5 to 1.6, and it predicted the changes between one laboratory's films no better than assuming none. In–Zn and In–Ga–Zn oxides read 0.45 to 0.75, and no oxide of Hf or Zr could be checked. Other temperatures are nearly unchecked, and the cold values can be much lower still, as Si₃N₄'s was at 100 K.", "at_300_k_w_per_m_k": 0.956, "along_x_y_and_z_at_300_k_w_per_m_k": [0.969, 0.872, 1.03], "by_temperature_w_per_m_k": {"100 K": 0.424, "150 K": 0.624, "200 K": 0.768, "250 K": 0.875, "300 K": 0.956, "400 K": 1.07, "500 K": 1.14, "600 K": 1.19}}, "dielectric_response": {"method": "Perturbation theory in r²SCAN+rVV10 by our DFT code, on a shifted 2×2×2 mesh, with the ions' part from the harmonic modes at Γ. One soft mode can dominate that part in a cell.", "known_error": "These weren't themselves checked against measurements. In 356 oxide cells both constants were a median 2% above those of a method in VASP, whose static constant erred by about 25% against measured oxides. That one was 1.6 to 1.8 times too high for five of nine films with much La or Zr, and only 0.4 to 0.6 of the four highest measured constants, those of Nb₂O₅, SrTa₂O₆, LaLuO₃ and a bismuth borate.", "electronic_dielectric_constant": 2.61, "static_dielectric_constant": 4.92, "mean_born_charges_e": {"Al": 2.72, "N": -2.0, "O": -1.7, "Si": 3.14}}, "run_times": ["r²SCAN+rVV10 relaxation, perturbation theory with a field and Allen–Feldman sums in our DFT code (102 atoms): 377 s on 16 vCPUs (AMD EPYC)."]}